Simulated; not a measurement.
{"material": "amorphous SiO₂/largely crystalline HfO₂ with an oxide layer of 50% Li and 50% Sc", "family": "dipole layers between amorphous silica and largely crystalline hafnia", "design": {"dopant": "Sc", "codopant": "Li", "share": 50}, "added_cations_1e14_per_cm2": {"Li": 3.63, "Sc": 3.63}, "method": "Learned potentials made this structure. NEP89 quenched the two films, and PET-MAD relaxed them, and then, with every mass set to 25 u, melted the middle of the stack at 5000 K, held it at 3200 K for 4.5 ps, cooled it to 1400 K in 9 ps and then to 100 K, and relaxed it. r²SCAN at 500 eV (PAW, Γ point, dipole correction) then relaxed it for up to 12 steps, towards 0.12 eV/Å. Atoms tagged 0 stayed where the potentials put them, and those tagged 2 moved as one body. The undoped stacks' and crystalline oxides' values were calculated beforehand in the DFT code, with the same PAW files. A threshold shift is the vacuum step of a blank, which is the same stack with a layer of HfO₂, less this stack's.", "check_against_measurements": "This method missed its check: for six elements, differences between mean shifts were 0.32 V off, where 0.25 was allowed and predicting no change gives 0.44. That supports a large change's direction, and not its size. The other quantities are unchecked. No measured shift was compared for Li. Measured with Sc alone, in other stacks: −0.05 V for a whole film of its oxide, with fixed charge taken out (Adachi et al., ECS Transactions 11(4), 157, 2007).", "limits": "There is no silicon channel, gate metal or fixed charge, and the layer was put at the interface by hand. The potentials have no explicit long-range electrostatics. PET-MAD's energies favour large dipoles more than r²SCAN's do, so it probably exaggerates differences between layers. The slab's free faces can set its gap. The melt's height is fixed by an assumed volume for each oxide, which the added thickness mostly repeats.", "note": "This is one small glass. Its step scatters from glass to glass by 0.6 to 1.2 V, depending on the layer, so only the mean of many is a prediction. A state's shares are as the DFT code divides it among the atoms, and another division would give other shares.", "zero_of_the_shifts": "The blank only adds HfO₂ to HfO₂, which should shift nothing, yet its vacuum step lies 0.26 ± 0.05 V from that of the stack with no layer, for an unknown cause. So the zero of these shifts is unsure by about that much, and those from the blank were mostly more negative than the measured ones.", "threshold_shift_of_all_cells_V": {"mean": -0.654, "standard_error": 0.082, "cells": 128, "mean_from_the_stack_with_no_layer": -0.389}, "r2SCAN": {"vacuum_step_hafnia_less_silica_eV": 0.507, "slab_gap_eV": 3.859, "highest_filled_state_shares": {"O": 0.95, "Si": 0.0, "Hf": 0.04, "Sc": 0.0, "Li": 0.0}, "lowest_empty_state_shares": {"O": 0.67, "Si": 0.29, "Hf": 0.0, "Sc": 0.01, "Li": 0.03}, "threshold_shift_V": -1.935, "largest_force_left_eV_per_angstrom": 0.099, "dopants": {"Li": {"effective_coordination_number": 3.44, "oxygen_bond_angstrom": 2.018, "share_of_its_oxygens_on_Si": 0.4, "share_of_its_oxygens_on_Hf": 0.73}, "Sc": {"effective_coordination_number": 4.44, "oxygen_bond_angstrom": 2.036, "share_of_its_oxygens_on_Si": 0.47, "share_of_its_oxygens_on_Hf": 0.65}}, "Si_O_Si_bridges": 43, "oxygens_on_one_Si": 10, "O_O_bonds": 0}, "structure_from_the_learned_potentials": {"cell_angstrom": [10.5, 10.5, 28.0], "elements": "O Si Si Si O O O Si O O O Si Si O Si O Si Si Si O Si O O Si O O O Si Si O O O O O Si O O Si O O Si O O O O Si O O Si O O O O Si O Si O O O Si Si O O Si O O O O O O O O O O O O O O O Hf O O O Hf O O O Hf O O Hf O Hf O O O O Hf O O O Hf O O Hf O O Hf Hf Hf O O O Hf O Hf O O O O O Hf Hf Hf Hf O O O Hf Hf O O Hf O O O Hf Hf Hf O Hf O O O Sc Li Sc Li O Sc Sc O Li O Li O O O O O", "tags": "0011110000011011100100011010011000111010011111001101010011111000110111101221211111121212122121112112222112212112212122121212211112221222112122211111111111111111", "positions_angstrom": [[3.377, 3.662, 5.906], [4.443, 4.417, 6.89], [7.062, 6.473, 9.073], [1.978, 0.049, 13.811], [7.969, 6.098, 14.339], [0.217, 5.765, 13.822], [4.053, 10.207, 8.355], [3.452, 9.07, 7.352], [10.32, 10.194, 5.72], [0.429, 7.787, 7.003], [9.6, 4.135, 7.218], [2.955, 6.22, 11.9], [4.636, 0.152, 9.852], [0.727, 4.237, 5.262], [5.332, 3.224, 12.684], [4.691, 9.474, 10.906], [0.896, 8.601, 11.975], [1.226, 7.245, 8.352], [0.24, 4.218, 8.336], [1.254, 3.453, 14.558], [5.361, 7.169, 6.834], [0.87, 9.965, 8.175], [9.397, 2.346, 5.229], [9.377, 8.488, 10.055], [0.779, 1.375, 9.98], [4.699, 8.564, 6.448], [8.369, 2.336, 10.853], [9.644, 3.925, 5.631], [10.428, 0.563, 8.85], [1.672, 7.228, 11.797], [9.27, 10.033, 9.466], [4.219, 6.012, 6.767], [7.773, 5.666, 7.862], [6.551, 6.678, 5.842], [1.935, 0.715, 10.972], [4.731, 3.652, 11.173], [10.071, 3.926, 9.755], [0.819, 9.331, 6.675], [6.188, 1.89, 12.351], [2.749, 7.837, 8.19], [1.814, 3.294, 6.109], [8.104, 7.484, 9.823], [1.908, 1.111, 12.521], [1.547, 0.959, 15.072], [6.333, 4.347, 13.287], [0.946, 4.49, 13.283], [6.019, 4.172, 6.498], [0.948, 5.666, 8.448], [7.128, 1.276, 11.18], [6.058, 0.988, 9.897], [9.992, 1.498, 7.596], [9.752, 8.558, 11.681], [1.41, 1.772, 5.699], [4.66, 4.73, 9.977], [2.364, 9.515, 6.224], [7.235, 5.285, 6.352], [3.488, 5.781, 10.372], [3.337, 1.176, 10.25], [0.248, 7.794, 9.536], [9.378, 3.59, 11.216], [7.919, 4.689, 13.507], [4.112, 3.984, 8.415], [5.928, 7.349, 8.362], [10.37, 1.303, 6.015], [6.161, 5.37, 9.881], [0.152, 3.443, 12.222], [1.483, 3.366, 7.707], [7.783, 10.454, 11.777], [4.118, 6.998, 12.666], [8.488, 4.75, 11.938], [2.381, 4.855, 12.561], [8.346, 4.826, 5.236], [3.601, 1.535, 16.96], [3.336, 5.293, 20.954], [10.335, 0.042, 20.95], [10.008, 1.179, 16.974], [6.835, 7.82, 20.763], [5.001, 3.874, 18.741], [3.563, 9.322, 16.968], [3.226, 8.115, 18.596], [5.219, 6.629, 18.935], [1.579, 1.399, 19.064], [5.138, 9.18, 18.974], [10.336, 3.819, 22.339], [1.414, 9.07, 18.414], [8.584, 2.525, 22.71], [10.303, 6.491, 17.106], [1.586, 1.156, 21.233], [6.556, 8.836, 13.7], [5.085, 7.778, 22.719], [3.336, 3.818, 22.336], [8.715, 3.539, 14.338], [5.088, 1.155, 21.233], [6.861, 4.191, 17.097], [1.543, 6.618, 19.147], [8.731, 9.098, 18.229], [3.334, 2.567, 20.75], [6.881, 7.553, 15.239], [5.087, 1.371, 19.099], [1.59, 4.966, 22.77], [3.336, 0.04, 20.947], [8.586, 6.411, 21.25], [1.585, 2.525, 22.704], [8.699, 8.718, 15.326], [8.387, 10.384, 16.63], [8.586, 10.222, 22.767], [10.337, 5.295, 20.958], [6.861, 8.03, 18.632], [10.335, 9.075, 22.346], [10.066, 2.374, 15.241], [8.621, 3.88, 18.983], [5.086, 2.524, 22.705], [10.328, 2.57, 20.752], [8.62, 5.201, 17.544], [5.086, 4.964, 22.769], [10.365, 7.879, 18.66], [10.327, 7.822, 20.764], [8.583, 7.779, 22.725], [8.854, 0.741, 14.712], [6.834, 2.568, 20.751], [0.844, 9.357, 13.438], [8.585, 1.158, 21.236], [6.843, 2.701, 18.604], [5.088, 6.407, 21.247], [6.837, 3.817, 22.338], [5.165, 6.624, 15.56], [10.039, 3.737, 16.826], [3.343, 4.139, 16.73], [5.06, 0.066, 17.49], [3.336, 9.074, 22.342], [6.838, 5.294, 20.955], [1.587, 10.22, 22.764], [10.29, 2.483, 18.62], [5.085, 10.22, 22.765], [1.583, 7.779, 22.717], [8.588, 4.966, 22.771], [5.059, 5.412, 17.257], [3.286, 2.769, 18.589], [6.836, 9.073, 22.345], [6.839, 1.216, 17.088], [1.586, 6.408, 21.247], [6.837, 0.04, 20.95], [3.334, 7.818, 20.762], [8.586, 6.628, 19.159], [3.047, 2.662, 15.286], [9.835, 6.837, 14.94], [8.476, 9.704, 13.445], [2.862, 2.566, 8.963], [3.198, 6.642, 17.23], [4.773, 8.844, 12.75], [1.6, 5.388, 17.439], [8.545, 1.409, 19.146], [1.887, 0.14, 17.383], [1.646, 9.626, 10.942], [3.68, 7.835, 15.747], [1.52, 3.858, 18.65], [4.232, 2.874, 13.792], [3.402, 9.8, 13.866], [6.513, 9.183, 16.762], [7.196, 6.69, 17.128]]}, "structure_after_r2SCAN": {"cell_angstrom": [10.5, 10.5, 28.0], "elements": "O Si Si Si O O O Si O O O Si Si O Si O Si Si Si O Si O O Si O O O Si Si O O O O O Si O O Si O O Si O O O O Si O O Si O O O O Si O Si O O O Si Si O O Si O O O O O O O O O O O O O O O Hf O O O Hf O O O Hf O O Hf O Hf O O O O Hf O O O Hf O O Hf O O Hf Hf Hf O O O Hf O Hf O O O O O Hf Hf Hf Hf O O O Hf Hf O O Hf O O O Hf Hf Hf O Hf O O O Sc Li Sc Li O Sc Sc O Li O Li O O O O O", "tags": "0011110000011011100100011010011000111010011111001101010011111000110111101221211111121212122121112112222112212112212122121212211112221222112122211111111111111111", "positions_angstrom": [[3.377, 3.662, 5.906], [4.443, 4.417, 6.89], [7.053, 6.46, 9.076], [1.975, -0.273, 13.691], [8.004, 5.66, 14.225], [0.296, 5.47, 13.763], [4.053, 10.207, 8.355], [3.452, 9.07, 7.352], [10.32, 10.194, 5.72], [0.429, 7.787, 7.003], [9.6, 4.135, 7.218], [2.849, 6.022, 11.863], [4.665, 0.04, 9.841], [0.727, 4.237, 5.262], [5.332, 2.94, 12.504], [4.726, 9.29, 10.8], [0.942, 8.328, 11.81], [1.226, 7.245, 8.352], [0.24, 4.218, 8.336], [1.228, 3.066, 14.396], [5.361, 7.169, 6.834], [0.87, 9.965, 8.175], [9.397, 2.346, 5.229], [9.325, 8.504, 10.038], [0.848, 1.29, 9.968], [4.699, 8.564, 6.448], [8.465, 2.037, 10.727], [9.644, 3.925, 5.631], [10.428, 0.563, 8.85], [1.508, 6.876, 11.485], [9.259, 10.036, 9.424], [4.219, 6.012, 6.767], [7.773, 5.666, 7.862], [6.551, 6.678, 5.842], [1.944, 0.512, 10.932], [4.784, 3.423, 10.99], [10.072, 3.806, 9.703], [0.819, 9.331, 6.675], [6.264, 1.65, 12.214], [2.749, 7.837, 8.19], [1.814, 3.294, 6.109], [8.069, 7.48, 9.832], [1.707, 0.837, 12.472], [1.368, 0.549, 14.924], [6.286, 4.089, 13.113], [0.964, 4.178, 13.199], [6.019, 4.172, 6.498], [0.948, 5.666, 8.448], [7.184, 1.012, 11.051], [6.091, 0.84, 9.779], [9.992, 1.498, 7.596], [9.786, 8.487, 11.644], [1.41, 1.772, 5.699], [4.714, 4.637, 9.948], [2.364, 9.515, 6.224], [7.235, 5.285, 6.352], [3.581, 5.682, 10.412], [3.379, 1.03, 10.34], [0.176, 7.8, 9.472], [9.391, 3.347, 11.119], [7.887, 4.307, 13.342], [4.112, 3.984, 8.415], [5.928, 7.349, 8.362], [10.37, 1.303, 6.015], [6.184, 5.335, 9.874], [0.172, 3.195, 12.093], [1.483, 3.366, 7.707], [7.716, 10.107, 11.566], [3.762, 6.97, 12.771], [8.454, 4.482, 11.787], [2.387, 4.591, 12.456], [8.346, 4.826, 5.236], [3.478, 0.909, 16.592], [3.162, 4.552, 20.557], [10.161, -0.699, 20.554], [9.951, 0.592, 16.651], [6.661, 7.079, 20.366], [4.865, 3.208, 18.394], [3.404, 8.626, 16.532], [3.038, 7.425, 18.178], [5.017, 5.956, 18.558], [1.428, 0.717, 18.682], [4.918, 8.504, 18.6], [10.162, 3.078, 21.942], [1.231, 8.39, 18.003], [8.41, 1.784, 22.314], [10.108, 5.86, 16.731], [1.411, 0.415, 20.836], [6.466, 8.381, 13.479], [4.911, 7.037, 22.322], [3.162, 3.077, 21.939], [8.671, 3.079, 14.033], [4.913, 0.414, 20.836], [6.685, 3.563, 16.705], [1.367, 5.92, 18.738], [8.539, 8.428, 17.965], [3.16, 1.826, 20.353], [6.747, 7.044, 15.015], [4.905, 0.681, 18.722], [1.415, 4.224, 22.373], [3.161, -0.701, 20.551], [8.411, 5.67, 20.854], [1.411, 1.784, 22.307], [8.605, 8.278, 15.108], [8.268, 9.896, 16.52], [8.412, 9.481, 22.37], [10.162, 4.554, 20.561], [6.668, 7.395, 18.309], [10.16, 8.334, 21.949], [10.006, 1.851, 14.955], [8.43, 3.172, 18.584], [4.912, 1.783, 22.308], [10.154, 1.83, 20.355], [8.436, 4.565, 17.183], [4.912, 4.223, 22.372], [10.193, 7.201, 18.294], [10.152, 7.081, 20.368], [8.409, 7.038, 22.328], [8.702, 0.316, 14.482], [6.66, 1.827, 20.354], [1.128, 8.862, 13.337], [8.411, 0.417, 20.839], [6.648, 2.054, 18.219], [4.914, 5.666, 20.85], [6.663, 3.076, 21.942], [5.082, 6.008, 15.207], [9.923, 3.154, 16.51], [3.246, 3.507, 16.417], [4.856, -0.608, 17.105], [3.162, 8.332, 21.946], [6.664, 4.552, 20.558], [1.413, 9.48, 22.367], [10.167, 1.856, 18.271], [4.91, 9.479, 22.368], [1.409, 7.038, 22.32], [8.413, 4.225, 22.374], [4.911, 4.775, 16.894], [3.148, 2.097, 18.241], [6.662, 8.332, 21.948], [6.622, 0.613, 16.699], [1.412, 5.667, 20.85], [6.662, -0.701, 20.554], [3.159, 7.077, 20.365], [8.432, 5.911, 18.787], [3.007, 2.126, 14.991], [9.754, 6.465, 14.833], [8.326, 9.291, 13.31], [2.866, 2.55, 9.125], [3.007, 5.972, 16.797], [4.707, 8.703, 12.656], [1.408, 4.717, 17.009], [8.369, 0.643, 18.663], [1.61, -0.471, 17.042], [1.719, 9.409, 10.839], [3.472, 7.027, 15.268], [1.379, 3.181, 18.25], [4.177, 2.542, 13.509], [3.54, 9.913, 13.74], [6.376, 8.577, 16.47], [7.024, 6.074, 16.818]]}, "run_times": ["melt and quench of 2 cells with the learned potential PET-MAD, 64 runs (160 atoms): 2,253 to 5,041 s each on 4 vCPUs (AMD EPYC, Intel Xeon).", "r²SCAN relaxation, 128 runs (160 atoms): 98 to 742 s each on 16 vCPUs (AMD EPYC, Intel Xeon).", "HSE06 single point, 4 runs (160 atoms): 437 to 565 s each on 16 vCPUs (AMD EPYC)."]}